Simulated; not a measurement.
{"title": "On FeCl₂(10-14), one Fe atom takes 2 CH₃ in exchange for the surface's halide", "sort": "ligand exchange", "process": "A model of a step in thermal atomic layer etching. Materials and reagents are varied systematically, so this pair needn't be a known or workable etch.", "surface": "FeCl₂(10-14). The reacting atom is one of the top Fe atoms, chosen for its low coordination. It starts with 5 Cl as neighbours, of which no Cl is terminal.", "notation": "Each energy is that of its equation's right side less the left, so it's negative where energy is released. What isn't in square brackets is a gas.", "series": [{"series": "On chlorides, heavier halides and chlorinated surfaces, a metal atom takes 2 CH₃ in exchange for the surface's halide", "what_changes": "the surface", "here": "FeCl₂(10-14)"}, {"series": "On the (10-14) face of a dichloride of the CdCl₂ type, a metal atom takes 2 CH₃ in exchange for the surface's halide", "what_changes": "the compound", "here": "FeCl₂"}, {"series": "On FeCl₂(10-14), one Fe atom takes 2 of an anionic ligand in exchange for the surface's halide", "what_changes": "the ligand", "here": "CH₃"}, {"series": "On FeCl₂(10-14), one Fe atom takes one CH₃ after another", "what_changes": "their number", "here": 2}, {"series": "On chlorides, heavier halides and chlorinated surfaces, a metal atom takes as many CH₃ as its valence", "what_changes": "the surface", "here": "FeCl₂(10-14)"}], "method": {"slab": "The slab was cut from the crystal, at r²SCAN+rVV10's lattice, as a stoichiometric and nonpolar one whose ending the learned potential PET-MAD chose. Both its sides were relaxed in r²SCAN+rVV10 before its lowest atoms were held. Its ions start in high spin, all parallel. The searches for lower electronic states keep that order, and no Hubbard U is used. For this record DFT relaxed all but the 18 held atoms of the slab's 72 (Fe₂₄Cl₄₈), in a periodic cell of 12.71 by 12.71 Å at 68° (1.50 nm²) that is 27.5 Å high.", "dft": "Plane-wave PAW DFT in our DFT code, with a cutoff of 570 eV (around which the plane waves fade out), the Γ point alone, Gaussian smearing of 0.02 eV and a dipole correction. Each gas is one molecule in a box, at the same cutoff. Structures were converged on r²SCAN+rVV10's own forces, to 0.03 eV/Å unless a doubt says otherwise, by our optimiser, in which a learned potential only chooses the next point. Each energy is then a single point with a search for lower electronic states, magnetic ones included. The values in HSE06-D3(BJ), rev-vdW-DF2 and RPBE are such single points on r²SCAN+rVV10's structures, and not those methods' own minima or saddles. RPBE has no dispersion term, so can put a state that dispersion binds, as it does a large adsorbed molecule, far too high.", "search": "Each changed surface was searched with the potential PET-MAD-S 1.6, learned from r²SCAN without spin, with D3(BJ) added, in 288 to 576 relaxations from random starts, short hot dynamics, ligands placed anew and hops of anions. That potential was shown Mg in place of Fe, and Zn for the reacting atom, and in a second search Fe itself there, for low spin. The lowest forms were then annealed and ranked again by a second learned potential, for further starts. Only forms in which every ligand is whole and bonded to the reacting atom, and no other metal atom has moved by over 1.6 Å, were counted. Those counts include a deeper search, from new starts and with more moves of anions, for the surface with 2 CH₃ on its Fe atom and 2 Cl fewer and the surface without its Fe atom and 2 Cl. The vacancy was also searched without the limit on moves, which gained 0.1 eV at most. Molecules' shapes and spins were searched with the learned potential OrbMol-v2. DFT relaxed the lowest one or few of each, and its own lowest is given. A lower form may exist.", "crystal": "The bulk crystal is FeCl₂ in the space group C2/m, relaxed in r²SCAN+rVV10, with a 7×7×7 mesh of k-points. It starts as a ferromagnet, and its largest moment in μB ends at 3.7 in HSE06-D3(BJ), 3.6 in RPBE, 3.5 in rev-vdW-DF2 and 3.6 in r²SCAN+rVV10."}, "known_errors": ["This sort missed our check against the temperatures at which chlorosilanes and TiCl₄ begin to etch fluoride powders, which tests only an order. Over 17 cases, the energy of an atom's whole removal from one flat face in r²SCAN+rVV10 put 28 of 38 like pairs (74%) in the measured order, where the mark was 75% and chance gives 50%. Those cases rest on seven slabs, and no other ligand or sort of surface was tested.", "A search with twice the effort and another seed led DFT to a form of one of the changed surfaces over 0.1 eV lower in 11 of 46 repeated cases (by up to 1.33 eV). Those repeats were made without any deeper search. On halides, slabs with 1.5 to 2.1 times the atoms changed 12 cases' energies by 0.076 eV on average (2.1% of their mean size), and by at most 0.22. VASP, on the same structures and where it found the same total moments, changed 26 cases' energies by 0.035 eV on average (1.3% of their mean size), and by at most 0.18. A finer k-mesh changed 24 cases' energies by 0.007 eV on average (0.2% of their mean size), and by at most 0.08.", "With two or more ligands on the atom, one search alone can miss a far lower form. ", "Molecules and crystals passed our check of the changes between like cases, against measured or tabulated enthalpies, which include the vibrations that these energies lack. r²SCAN+rVV10's mean errors, with their shares of the enthalpies' mean size, were 0.17 eV (5%) for 19 sublimations of halides, 0.10 eV (9%) for 13 gaseous dimers and adducts, 0.31 eV (33%) for 9 gas reactions that each exchange two to four F for Cl (half of it from InF₃ alone) and 0.33 eV (35%) for 4 reactions that form gaseous acetylacetonates. In the first two groups its values mostly lie above the enthalpies. On r²SCAN+rVV10's structures the four shares were 4, 8, 50 and 52% in HSE06-D3(BJ); 11, 10, 39 and 46% in rev-vdW-DF2; 43, 42, 41 and 53% in RPBE; 4, 5, 35 and 24% in ωB97M-V.", "Energies are electronic ones, extrapolated to no smearing, with no zero-point, thermal or entropy terms and no spin–orbit coupling. They hold for this slab and coverage, and the slab's size wasn't varied for this case.", "These are differences between minima. No barrier was calculated, nor any decomposition of the ligands, and each gas is the one written molecule, though some would condense or form larger ones."], "doubts": ["Some of these results are doubtful; see the notes after them."], "values": [{"quantity": "energy to take up the last ligand from its acid", "definition": "[the surface with 1 CH₃ on its Fe atom and 1 Cl fewer] + CH₄ → [the surface with 2 CH₃ on its Fe atom and 2 Cl fewer] + HCl", "eV": {"r²SCAN+rVV10": 2.28, "HSE06-D3(BJ)": 4.11, "rev-vdW-DF2": 1.02, "RPBE": 1.1}, "agreement": "The 3 methods with dispersion agree on the sign, and span 3.09 eV, or 136% of r²SCAN+rVV10's value. RPBE, without dispersion, has the same sign as r²SCAN+rVV10."}, {"quantity": "energy for the atom to leave with its ligands", "definition": "[the surface with 2 CH₃ on its Fe atom and 2 Cl fewer] → [the surface without its Fe atom and 2 Cl] + Fe(CH₃)₂", "eV": {"r²SCAN+rVV10": 1.94, "HSE06-D3(BJ)": 1.19, "rev-vdW-DF2": 2.2, "RPBE": 0.84}, "agreement": "The 3 methods with dispersion agree on the sign, and span 1.01 eV, or 52% of r²SCAN+rVV10's value. RPBE, without dispersion, has the same sign as r²SCAN+rVV10."}, {"quantity": "energy for the atom to leave as its plain halide", "definition": "[the starting surface] → [the surface without its Fe atom and 2 Cl] + FeCl₂", "eV": {"r²SCAN+rVV10": 2.41, "HSE06-D3(BJ)": 3.52, "rev-vdW-DF2": 1.51, "RPBE": 0.19}, "agreement": "The 3 methods with dispersion agree on the sign, and span 2.01 eV, or 83% of r²SCAN+rVV10's value. RPBE, without dispersion, has the same sign as r²SCAN+rVV10."}, {"quantity": "energy of the whole removal from this site", "definition": "[the starting surface] + 2 CH₄ → [the surface without its Fe atom and 2 Cl] + Fe(CH₃)₂ + 2 HCl", "eV": {"r²SCAN+rVV10": 6.68, "HSE06-D3(BJ)": 7.74, "rev-vdW-DF2": 5.59, "RPBE": 4.26}, "agreement": "The 3 methods with dispersion agree on the sign, and span 2.15 eV, or 32% of r²SCAN+rVV10's value. RPBE, without dispersion, has the same sign as r²SCAN+rVV10."}, {"quantity": "energy of the whole removal from the bulk crystal", "definition": "[one Fe atom's share of the bulk crystal] + 2 CH₄ → Fe(CH₃)₂ + 2 HCl", "eV": {"r²SCAN+rVV10": 6.42, "HSE06-D3(BJ)": 6.45, "rev-vdW-DF2": 5.96, "RPBE": 4.75}, "agreement": "The 3 methods with dispersion agree on the sign, and span 0.49 eV, or 8% of r²SCAN+rVV10's value. RPBE, without dispersion, has the same sign as r²SCAN+rVV10."}], "notes": ["For the surface with 2 CH₃ on its Fe atom and 2 Cl fewer, a form whose total moment is 2 μB larger lies only 0.19 eV higher in r²SCAN+rVV10. The other methods didn't calculate it.", "In RPBE and rev-vdW-DF2 a slab has next to no gap where r²SCAN+rVV10 gives it one, so those values are less sure.", "HSE06-D3(BJ)'s values are less sure, since the program warned of the starting surface, the surface with 1 CH₃ on its Fe atom and 1 Cl fewer, the surface with 2 CH₃ on its Fe atom and 2 Cl fewer and the surface without its Fe atom and 2 Cl (dispersion reference change).", "D3's coefficients for Fe switch near these structures, by a step of about 0.16 eV for each such atom, so HSE06-D3(BJ)'s values, and any that build on them, are less sure."], "states": {"about": "All of these are r²SCAN+rVV10's, unless a key names another method. An atom's number is its place in the cell, and a bonded neighbour is any atom within about 1.3 times the sum of the covalent radii. Atoms' moments are Hirshfeld's. A slab's gap and edges are those of the whole thin slab at its k-points, surface states and underside included, so they aren't the material's own. Where a molecule has no bound empty level, its LUMO is a state of its box. The dipole is the whole cell's, and is positive where its positive end is on top. Numbers differ from state to state. Positions are those of the reacting atom, its ligands and their bonded neighbours, or of the atoms around a vacancy, with the vacuum along +z.", "each": [{"state": "the starting surface", "formula": "Fe₂₄Cl₄₈", "bonded_neighbours_Å": {"Fe22": "Cl62 2.31, Cl58 2.39, Cl61 2.39, Cl59 2.41, Cl60 2.60"}, "bonds_that_tie_it_to_the_surface_Å": {"Fe22": [2.31, 2.39, 2.39, 2.41, 2.6]}, "bader_charges_e": {"Fe22": 1.3}, "moments_muB": {"cell": 96.0, "Fe22": 3.62, "sizes on the other Fe": "3.60 to 3.62"}, "gap_eV": {"r²SCAN+rVV10": 0.73, "HSE06-D3(BJ)": 3.29}, "band_edges_from_the_vacuum_eV": {"r²SCAN+rVV10": {"highest_filled": -5.53, "lowest_empty": -4.8}, "HSE06-D3(BJ)": {"highest_filled": -7.01, "lowest_empty": -3.72}}, "dipole_e_Å": 0.0, "positions_Å": "Fe22 0.01 0.09 13.73; Cl58 -0.02 -0.10 11.35; Cl59 2.34 -0.48 13.88; Cl60 -0.56 -2.44 13.88; Cl61 0.69 2.32 14.27; Cl62 -2.22 0.36 14.27"}, {"state": "the surface with 1 CH₃ on its Fe atom and 1 Cl fewer", "formula": "Fe₂₄CH₃Cl₄₇", "other_starts_relaxed_by_dft_lie_higher_by_eV": [0.08, 0.08, 0.14, 0.57, 0.57], "bonded_neighbours_Å": {"Fe22": "C72 2.17, Cl61 2.32, Cl60 2.37, Cl58 2.38"}, "bonds_that_tie_it_to_the_surface_Å": {"Fe22": [2.32, 2.37, 2.38]}, "ligands'_bonds_to_metal_atoms_Å": ["CH₃: C72–Fe21 2.15, C72–Fe22 2.17"], "rise_from_its_starting_place_Å": -0.05, "bader_charges_e": {"Fe22": 1.26, "C72": -0.59, "sum over the ligands": -0.5}, "moments_muB": {"cell": 96.0, "Fe22": 3.6, "sizes on the other Fe": "3.59 to 3.63"}, "gap_eV": {"r²SCAN+rVV10": 0.71, "HSE06-D3(BJ)": 3.28}, "dipole_e_Å": 0.08}, {"state": "the surface with 2 CH₃ on its Fe atom and 2 Cl fewer", "formula": "Fe₂₄C₂H₆Cl₄₆", "other_starts_relaxed_by_dft_lie_higher_by_eV": [0.19, 0.2, 0.23, 0.46], "bonded_neighbours_Å": {"Fe22": "C75 1.96, C71 1.97, Cl58 2.43, Cl59 2.49, Cl60 2.60"}, "bonds_that_tie_it_to_the_surface_Å": {"Fe22": [2.43, 2.49, 2.6]}, "ligands'_bonds_to_metal_atoms_Å": ["CH₃: C71–Fe22 1.97", "CH₃: C75–Fe22 1.96"], "rise_from_its_starting_place_Å": 0.1, "bader_charges_e": {"Fe22": 1.14, "C71": -0.29, "C75": -0.24, "sum over the ligands": -0.43}, "moments_muB": {"cell": 94.0, "Fe22": 3.0, "sizes on the other Fe": "3.39 to 3.62"}, "gap_eV": {"r²SCAN+rVV10": 0.26, "HSE06-D3(BJ)": 2.0}, "band_edges_from_the_vacuum_eV": {"r²SCAN+rVV10": {"highest_filled": -4.83, "lowest_empty": -4.57}, "HSE06-D3(BJ)": {"highest_filled": -5.64, "lowest_empty": -3.64}}, "dipole_e_Å": 0.28, "positions_Å": "Fe22 -0.10 0.23 13.83; Cl58 -0.01 -0.09 11.43; Cl59 2.35 -0.19 13.94; Cl60 -0.61 -2.31 13.93; C71 -1.78 0.54 14.80; H72 -1.89 -0.32 15.46; H73 -1.90 1.46 15.37; H74 -2.53 0.53 14.00; C75 0.19 2.16 14.07; H76 0.87 2.34 13.23; H77 -0.70 2.78 13.97; H78 0.68 2.34 15.02"}, {"state": "CH₄", "formula": "CH₄", "bonded_neighbours_Å": {"H1": "C2 1.09"}, "bader_charges_e": {"H1": -0.01, "C2": 0.02}}, {"state": "HCl", "formula": "HCl", "bonded_neighbours_Å": {"H1": "Cl2 1.28"}, "bader_charges_e": {"H1": 0.29, "Cl2": -0.29}}, {"state": "the surface without its Fe atom and 2 Cl", "formula": "Fe₂₃Cl₄₆", "other_starts_relaxed_by_dft_lie_higher_by_eV": [0.99], "bonded_neighbours_Å": {"Cl57": "Fe23 2.36, Fe22 2.37", "Cl58": "Fe21 2.25, Fe22 2.45", "Cl59": "Fe14 2.23, Fe23 2.47", "Fe22": "Cl57 2.37, Cl58 2.45, Cl51 2.47, Cl47 2.47, Cl56 2.51, Cl45 2.57", "Fe23": "Cl57 2.36, Cl54 2.46, Cl51 2.47, Cl59 2.47, Cl43 2.53, Cl49 2.56", "Fe21": "Cl58 2.25, Cl63 2.27, Cl56 2.31, Cl55 2.32", "Fe14": "Cl59 2.23, Cl60 2.28, Cl43 2.31, Cl44 2.35"}, "moments_muB": {"cell": 92.0, "sizes on the other Fe": "3.52 to 3.66"}, "gap_eV": {"r²SCAN+rVV10": 0.65, "HSE06-D3(BJ)": 3.09}, "dipole_e_Å": 0.1, "positions_Å": "Fe14 1.84 9.20 13.54; Fe21 8.32 13.50 13.52; Fe22 7.15 11.31 11.53; Fe23 4.30 9.38 11.49; Cl57 4.81 11.68 11.45; Cl58 7.26 11.57 13.97; Cl59 4.03 9.35 13.95"}, {"state": "Fe(CH₃)₂", "formula": "FeC₂H₆", "bonded_neighbours_Å": {"Fe1": "C6 1.99, C2 1.99"}, "bader_charges_e": {"Fe1": 0.96, "C2": -0.44, "C6": -0.44}, "moments_muB": {"molecule": 4.0, "Fe1": 3.77}, "homo_lumo_gap_eV": {"r²SCAN+rVV10": 1.36, "HSE06-D3(BJ)": 3.32}, "positions_Å": "Fe1 7.42 8.93 7.58; C2 7.94 7.02 7.67; H3 8.30 6.80 8.69; H4 7.14 6.31 7.44; H5 8.77 6.83 6.98; C6 7.91 10.78 8.11; H7 8.18 10.78 9.17; H8 8.79 11.10 7.54; H9 7.12 11.53 7.97"}, {"state": "FeCl₂", "formula": "FeCl₂", "bonded_neighbours_Å": {"Fe1": "Cl2 2.11, Cl3 2.11"}, "bader_charges_e": {"Fe1": 1.21, "Cl3": -0.6}, "moments_muB": {"molecule": 4.0, "Fe1": 3.66, "Cl2": 0.17, "Cl3": 0.17}}]}, "notes_on_the_results": {"doubts": ["In the surface with 2 CH₃ on its Fe atom and 2 Cl fewer two Fe atoms are only 2.47 Å apart, against 3.41 at the start, so they may have bonded.", "In the surface without its Fe atom and 2 Cl two Fe atoms are only 2.65 Å apart, against 3.41 at the start, so they may have bonded.", "Against the bulk crystal the vacancy costs 0.25 eV in r²SCAN+rVV10 but 1.29 in HSE06-D3(BJ), so its form may be peculiar to the former."]}, "run_times": ["r²SCAN+rVV10 relaxation in our DFT code, with the learned potential PET-MAD choosing the steps, 22 runs (69 to 78 atoms): 390 to 9,098 s each on 16 vCPUs (AMD EPYC, Intel Xeon).", "r²SCAN+rVV10 single point in our DFT code, with a search for lower electronic states, 21 runs (69 to 78 atoms): 267 to 2,375 s each on 16 vCPUs (AMD EPYC, AMD EPYC 9755, Intel Xeon, Intel Xeon 6975P-C).", "search for low forms with the learned potential PET-MAD and D3(BJ), 9 runs (69 to 78 atoms): 346 to 1,119 s each on 16 vCPUs (AMD EPYC, Intel Xeon).", "search for low forms with the learned potential PET-MAD and D3(BJ) (72 atoms): 801 s on 32 vCPUs (Intel Xeon).", "rev-vdW-DF2 single point in our DFT code, with a search for lower electronic states, 5 runs (69 to 78 atoms): 114 to 340 s each on 16 vCPUs (AMD EPYC, AMD EPYC 9755, Intel Xeon).", "RPBE single point in our DFT code, with a search for lower electronic states, 5 runs (69 to 78 atoms): 156 to 252 s each on 16 vCPUs (AMD EPYC, Intel Xeon, Intel Xeon 6975P-C).", "HSE06-D3(BJ) single point in our DFT code, with a search for lower electronic states, 3 runs (69 to 72 atoms): 55 to 69 s each on one H200.", "anneals by molecular dynamics, and relaxations with a learned potential, and not DFT, 4 runs (69 to 78 atoms): 86 to 119 s each on one shared H100.", "HSE06-D3(BJ) single point in our DFT code, with a search for lower electronic states, 2 runs (75 to 78 atoms): 57 to 74 s each on one H100.", "search for a molecule's low forms with the learned potential OrbMol-v2, 4 runs (2 to 9 atoms): 9 to 47 s each on 8 vCPUs (AMD EPYC).", "r²SCAN+rVV10 relaxation of a molecule in our DFT code, with the learned potential OrbMol-v2 choosing the steps, 4 runs (2 to 9 atoms): 12 to 277 s each on 16 vCPUs (AMD EPYC).", "r²SCAN+rVV10 single point of a molecule in our DFT code, with a search for lower electronic states, 4 runs (2 to 9 atoms): 34 to 480 s each on 8 vCPUs (AMD EPYC, Intel Xeon).", "rev-vdW-DF2 single point of a molecule in our DFT code, with a search for lower electronic states, 4 runs (2 to 9 atoms): 21 to 576 s each on 8 vCPUs (AMD EPYC, Intel Xeon).", "RPBE single point of a molecule in our DFT code, with a search for lower electronic states, 4 runs (2 to 9 atoms): 9 to 92 s each on 8 vCPUs (AMD EPYC, Intel Xeon).", "HSE06-D3(BJ) single point of a molecule in our DFT code, with a search for lower electronic states, 2 runs (2 to 5 atoms): 17 to 21 s each on 8 vCPUs (AMD EPYC).", "ωB97M-V single point of a molecule in our DFT code, with a search for lower electronic states, 2 runs (2 to 5 atoms): 60 to 72 s each on 8 vCPUs (AMD EPYC).", "HSE06-D3(BJ) single point of a molecule in our DFT code, with a search for lower electronic states (9 atoms): 16 s on one H100.", "ωB97M-V single point of a molecule in our DFT code, with a search for lower electronic states, 2 runs (3 to 9 atoms): 23 to 41 s each on one H100.", "HSE06-D3(BJ) single point of a molecule in our DFT code, with a search for lower electronic states (3 atoms): 13 s on one H200.", "r²SCAN+rVV10 single point of the bulk crystal in our DFT code, with a search for lower electronic states (3 atoms): 26 s on 16 vCPUs (AMD EPYC).", "rev-vdW-DF2 single point of the bulk crystal in our DFT code, with a search for lower electronic states (3 atoms): 12 s on 16 vCPUs (AMD EPYC).", "RPBE single point of the bulk crystal in our DFT code, with a search for lower electronic states (3 atoms): 18 s on 16 vCPUs (AMD EPYC).", "HSE06-D3(BJ) single point of the bulk crystal in our DFT code, with a search for lower electronic states (3 atoms): 410 s on 16 vCPUs (AMD EPYC)."]}